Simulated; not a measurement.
{"conductor": "Os (hcp)", "space_group": "P6_3/mmc (194)", "shape": "a free-standing wire along [10-10]", "atoms_in_the_bare_cut's_repeat": "Os72", "nominal_diameter_nm_at_r²SCAN's_lattice": 1.65, "series": ["The wires of Os (hcp) along [10-10]"], "about": "The ballistic conductance counts the channels that are open along the current, with the atoms at rest. It's the most that this perfect periodic structure could pass, with ideal contacts, and isn't a resistivity: a real line conducts far less once it's longer than a mean free path, and roughness can scatter its surface's states most.", "method": "Plane-wave PAW DFT in VASP, in r²SCAN, PBEsol and RPBE, at 450 eV, with the datasets Os, about 11 Å of vacuum and no dipole correction. The structure is r²SCAN's, and in PBEsol and RPBE it's scaled evenly to that method's own bulk volume, without being relaxed again. The self-consistent run, which gives the work function, has a Gaussian smearing of 0.06 eV, and k-points that span 60 Å or more. In its fixed potential we took the bands and their slopes at 42 k-points in r²SCAN, on a mesh that is 3 times as fine near the Fermi level. Our own script then continued each level linearly across its cell of that mesh, found the chemical potential at 300 K, and averaged the number of open channels over the electrons' energies. The bulk's values are calculated likewise, along the same direction. The nominal diameter and cross-section are those of a cylinder that holds the conductor's atoms at the bulk's mean volume for an atom. The excess energy is at 0 K, over as much of the bulk crystal as its atoms make. 1 fΩ m² is 10⁻¹⁵ Ω m², and one quantum is 77.5 µS.", "structure_found_by": "Of the round cuts of about this diameter through the crystal, we took the one that breaks the fewest bonds for its girth, by a count of bonds and not by DFT. It keeps r²SCAN's bulk lattice along its axis, in the shortest repeat. PBEsol relaxed all its atoms, both as cut and from a shaken start with no symmetry. The shaken one ended no lower, to within 17 meV, so r²SCAN then relaxed the other. Longer repeats and other packings weren't searched, so it needn't be the lowest form, and a real wire might reconstruct or break up. r²SCAN's relaxation has 0.1 eV of smearing, and k-points that span 40 Å or more. With those it also tried a start with parallel moments and one with mixed signs. No moment of 0.1 μB stayed that lowers the cell by 3 meV, so the final runs start with no spin.", "tests": "Our sums gave free electrons' exact conductance within 1% in one, two and three dimensions, but they can miscount at a node or a small gap, usually upwards, unless the mesh there is very fine. Several metals' bulk conductances are within about 1% of those that a second code, our DFT code, gave by another method, and CoSi's and CuAl2's within 3%. A finer mesh moved most tested bulks' by at most about 1%. In six wires, of Cu, Ru, Mo, NiAl, CoSi and NbAs, a cutoff of 600 eV, 5 Å more vacuum or denser k-points in the self-consistent run moved r²SCAN's conductance by at most 1.3%, its excess energy by 0.2% and its work function by 0.09 eV (2%). Two other settings matter more. ", "lab_check": "The conductance hasn't been checked against measurements. The work functions missed our check, on 24 clean faces of ten elements, in films of 1.5 nm or more, against Derry, Kern and Worth's recommended values (as arXiv:1902.07811 quotes them). On average r²SCAN's were 0.28 eV (5.9%) off, PBEsol's 0.20 eV (4.2%) and RPBE's 0.41 eV (8.7%), mostly too low, where our mark was 5%. Their changes between faces were 38 to 43% off, against a mark of 35%, though about 89% had the right sign.", "results": {"r²SCAN": {"ballistic_conductance_along": {"[10-10]": {"in_quanta_of_2e2_over_h": 12.0, "per_area_of_the_cross_section_per_fOhm_m2": 0.436, "the_bulk's_per_fOhm_m2": 1.12, "over_the_bulk's": 0.388, "quanta_with_the_chemical_potential_shifted_by_eV": {"-0.2": 13.1, "-0.1": 13.2, "+0.1": 11.4, "+0.2": 12.5}, "conductivity_over_the_bulk's_if_all_states_had_one_lifetime": 0.0899}}, "density_of_states_at_the_chemical_potential_per_eV_and_atom_of_the_conductor": 0.882, "the_bulk's_density_of_states": 0.577, "work_function_eV": 4.92, "excess_energy_eV_per_atom": 0.849, "excess_energy_per_nominal_surface_J_m2": 3.99}, "PBEsol": {"lengths_scaled_by": 0.9967, "ballistic_conductance_along": {"[10-10]": {"in_quanta_of_2e2_over_h": 12.3, "per_area_of_the_cross_section_per_fOhm_m2": 0.451, "the_bulk's_per_fOhm_m2": 1.14, "over_the_bulk's": 0.397, "quanta_with_the_chemical_potential_shifted_by_eV": {"-0.2": 12.8, "-0.1": 13.3, "+0.1": 11.9, "+0.2": 12.9}, "conductivity_over_the_bulk's_if_all_states_had_one_lifetime": 0.0922}}, "density_of_states_at_the_chemical_potential_per_eV_and_atom_of_the_conductor": 0.903, "the_bulk's_density_of_states": 0.59, "work_function_eV": 4.99, "excess_energy_eV_per_atom": 0.887, "excess_energy_per_nominal_surface_J_m2": 4.19}, "RPBE": {"lengths_scaled_by": 1.0085, "ballistic_conductance_along": {"[10-10]": {"in_quanta_of_2e2_over_h": 12.3, "per_area_of_the_cross_section_per_fOhm_m2": 0.44, "the_bulk's_per_fOhm_m2": 1.12, "over_the_bulk's": 0.394, "quanta_with_the_chemical_potential_shifted_by_eV": {"-0.2": 12.6, "-0.1": 13.6, "+0.1": 11.9, "+0.2": 13.0}, "conductivity_over_the_bulk's_if_all_states_had_one_lifetime": 0.0906}}, "density_of_states_at_the_chemical_potential_per_eV_and_atom_of_the_conductor": 0.969, "the_bulk's_density_of_states": 0.629, "work_function_eV": 4.75, "excess_energy_eV_per_atom": 0.75, "excess_energy_per_nominal_surface_J_m2": 3.46}}, "agreement_on_the_conductance_per_area": {"[10-10]": {"range_across_methods_as_percent_of_their_mean": 3, "it_is": "below the bulk's in every method"}}, "inside_the_wire": {"about": "In r²SCAN. The shares of the conductance along [10-10] weigh each state by its projections on the atoms' spheres, which favour d orbitals.", "a_bond_joins_atoms_of_the_ideal_cut_within_A": 3.21, "percent_of_the_bulk's_bonds_lost": 16, "mean_change_in_a_bond's_length_percent": -1.1, "widest_distance_across_between_nuclei_A": 15.6, "percent_of_atoms_that_lost_a_bond": 50, "percent_of_the_conductance_on_those": 61}, "structure_in_r²SCAN": {"repeat_A": [[4.7467, 0.0, 0.0]], "currents'_directions": {"[10-10]": [1.0, 0.0, 0.0]}, "atoms_A": [["Os", 1.582, 6.1, 11.735], ["Os", 3.955, 7.45, 11.735], ["Os", 3.952, 4.718, 11.735], ["Os", 3.166, 6.082, 9.57], ["Os", 3.166, 6.082, 13.899], ["Os", 0.792, 7.468, 9.57], ["Os", 0.792, 7.468, 13.899], ["Os", 1.578, 8.832, 11.735], ["Os", 0.785, 4.742, 9.577], ["Os", 0.785, 4.742, 13.893], ["Os", 1.594, 3.379, 11.735], ["Os", 3.158, 8.808, 9.577], ["Os", 3.158, 8.808, 13.893], ["Os", 3.173, 3.354, 9.578], ["Os", 3.173, 3.354, 13.891], ["Os", 3.967, 10.171, 11.735], ["Os", 1.585, 6.121, 7.426], ["Os", 1.585, 6.121, 16.043], ["Os", 0.8, 10.196, 9.578], ["Os", 0.8, 10.196, 13.891], ["Os", 3.958, 7.429, 7.426], ["Os", 3.958, 7.429, 16.043], ["Os", 3.915, 1.963, 11.735], ["Os", 3.954, 4.708, 7.425], ["Os", 3.954, 4.708, 16.044], ["Os", 1.58, 8.842, 7.425], ["Os", 1.58, 8.842, 16.044], ["Os", 0.769, 2.034, 9.582], ["Os", 0.769, 2.034, 13.887], ["Os", 1.542, 11.587, 11.735], ["Os", 1.613, 3.423, 7.443], ["Os", 1.613, 3.423, 16.026], ["Os", 3.142, 11.516, 9.582], ["Os", 3.142, 11.516, 13.887], ["Os", 3.987, 10.127, 7.443], ["Os", 3.987, 10.127, 16.026], ["Os", 1.637, 0.576, 11.735], ["Os", 3.912, 1.957, 7.415], ["Os", 3.912, 1.957, 16.054], ["Os", 3.188, 0.566, 9.541], ["Os", 3.188, 0.566, 13.928], ["Os", 3.166, 6.068, 5.335], ["Os", 3.166, 6.068, 18.134], ["Os", 4.01, 12.974, 11.735], ["Os", 0.792, 7.482, 5.335], ["Os", 0.792, 7.482, 18.134], ["Os", 0.788, 4.784, 5.351], ["Os", 0.788, 4.784, 18.119], ["Os", 1.538, 11.593, 7.415], ["Os", 1.538, 11.593, 16.054], ["Os", 0.814, 12.984, 9.541], ["Os", 0.814, 12.984, 13.928], ["Os", 3.161, 8.766, 5.351], ["Os", 3.161, 8.766, 18.119], ["Os", 3.18, 3.382, 5.347], ["Os", 3.18, 3.382, 18.122], ["Os", 4.002, -0.642, 11.735], ["Os", 1.559, 0.782, 7.535], ["Os", 1.559, 0.782, 15.934], ["Os", 0.807, 10.168, 5.347], ["Os", 0.807, 10.168, 18.122], ["Os", 0.781, -0.555, 9.62], ["Os", 0.781, -0.555, 13.849], ["Os", 3.933, 12.768, 7.535], ["Os", 3.933, 12.768, 15.934], ["Os", 0.784, 2.173, 5.421], ["Os", 0.784, 2.173, 18.048], ["Os", 1.628, 14.192, 11.735], ["Os", 3.154, 14.105, 9.62], ["Os", 3.154, 14.105, 13.849], ["Os", 3.158, 11.377, 5.421], ["Os", 3.158, 11.377, 18.048]]}, "run_times": ["r²SCAN relaxation of a bulk crystal, in VASP, 2 runs (2 atoms): 18 to 80 s each on 16 vCPUs (AMD EPYC, Intel Xeon).", "r²SCAN bands of a bulk crystal, in VASP (2 atoms): 145 s on 16 vCPUs (AMD EPYC).", "PBEsol relaxation of a bulk crystal, in VASP, 2 runs (2 atoms): 9 to 31 s each on 16 vCPUs (AMD EPYC, Intel Xeon).", "PBEsol bands of a bulk crystal, in VASP (2 atoms): 44 s on 16 vCPUs (Intel Xeon).", "RPBE relaxation of a bulk crystal, in VASP, 2 runs (2 atoms): 13 to 30 s each on 16 vCPUs (AMD EPYC, Intel Xeon).", "RPBE bands of a bulk crystal, in VASP (2 atoms): 77 s on 16 vCPUs (AMD EPYC).", "PBEsol relaxation of a wire, in VASP, 2 runs (72 atoms): 7,616 to 7,951 s each on 32 vCPUs (Intel Xeon).", "r²SCAN relaxation of a wire, in VASP (72 atoms): 7,172 s on 32 vCPUs (Intel Xeon).", "r²SCAN single point of a wire, in VASP, 2 runs (72 atoms): 6,964 to 10,916 s each on 32 vCPUs (AMD EPYC, Intel Xeon).", "r²SCAN bands of a wire, in VASP (72 atoms): 26,688 s on 32 vCPUs (Intel Xeon).", "r²SCAN single point of a bulk crystal, in VASP (2 atoms): 87 s on 16 vCPUs (AMD EPYC).", "PBEsol bands of a wire, in VASP (72 atoms): 8,771 s on 32 vCPUs (AMD EPYC).", "PBEsol single point of a bulk crystal, in VASP (2 atoms): 47 s on 16 vCPUs (Intel Xeon).", "RPBE bands of a wire, in VASP (72 atoms): 14,612 s on 32 vCPUs (AMD EPYC).", "RPBE single point of a bulk crystal, in VASP (2 atoms): 27 s on 16 vCPUs (AMD EPYC)."]}